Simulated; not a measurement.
{"formula": "BaSnO3", "space_group": "Pm-3m", "property": "the electronic and static permittivities, Born charges and optical vibrations at Γ", "method": {"name": "the dielectric response, starting from the crystal as relaxed in r²SCAN+rVV10", "program": "our DFT code", "run_in": "r²SCAN+rVV10", "as_run": ["Our DFT code calculated the response to a field by perturbation theory in r²SCAN, and the vibrations at Γ from displacements in r²SCAN+rVV10, for the relaxed crystal."], "by_quantity": ["birefringence: r²SCAN, of the electrons alone, at long wavelengths; in size", "electronic permittivity: r²SCAN", "refractive index: r²SCAN, of the electrons alone, at long wavelengths"], "in_general": "Perturbation theory gives the electronic permittivity and, except in most magnets, the Born charges. Where it can't take the ground state's functional, another stands in. Harmonic vibrations give the ions' part. Against measurements, r²SCAN's electronic permittivity was typically 5% off (HSE06's 2%), at worst 31% high or 66% low, and the top frequency 3%. Across 120 crystals, r²SCAN's static permittivity was typically 4% off below 20, and 21% above. Our DFT code gives the electrons' response and force constants. A repeat uses VASP. Our own scripts take slopes where runs give only forces or Berry phases, impose symmetry and sum rules, find the modes, and apply Gonze and Lee's formulas."}, "notes": ["Our DFT code calculated the response to a field by perturbation theory in r²SCAN, and the vibrations at Γ from displacements in r²SCAN+rVV10, for the relaxed crystal."], "values": {"electronic_permittivity": "4.31 (in r²SCAN)", "static_permittivity": 17.6, "refractive_index": "2.077 (in r²SCAN)", "birefringence": "0 (in r²SCAN)", "lowest_optical_vibration_at_Γ_in_cm⁻¹": 136, "highest_vibration_at_Γ_without_the_longitudinal_shift_in_cm⁻¹": 630, "highest_vibration_at_Γ_with_the_longitudinal_shift_in_cm⁻¹": 724}, "structure": {"cell": {"a": 4.118}, "sites": [["Ba", "1a", 0, 0, 0], ["Sn", "1b", 0.5, 0.5, 0.5], ["O", "3c", 0, 0.5, 0.5]], "relaxed_in": "r²SCAN+rVV10", "starting_structure": "a measured one from the Crystallography Open Database"}, "notes_on_the_results": {"notes": ["Electronic permittivity ε∞, with the ions held: 4.31. Well below the gap and above the vibrations, the mean gives a refractive index of 2.077.", "Born charges in e, as means over directions: Ba +2.75, Sn +4.43, O −2.39 (principal values −3.32, −1.93 and −1.93).", "Static permittivity, with the ions free and the cell held: 17.6. Of the 13.3 that the ions add to the mean, 8.06 comes from the vibration at 249 cm⁻¹ (kinetic energy 75% O and 25% Sn) and 4.25 from that at 136 cm⁻¹ (55% Ba, 31% Sn and 14% O). The polar vibrations' mean frequency, weighted by what each adds and taken over inverse squares, is 191 cm⁻¹.", "Optical vibrations at Γ, without the longitudinal shift, in cm⁻¹: 136* (×3), 232 (×3), 249* (×3), 630* (×3). Those marked * are infrared-active. The lowest one's kinetic energy is 55% Ba, 31% Sn and 14% O, and the highest one's 95% O. With the field that a long polar wave brings, the highest frequency in any direction is 724 cm⁻¹."]}, "run_times": {"this_calculation": ["Our DFT code, r²SCAN+rVV10 finite-difference Γ-point phonons with their ground state (5 atoms, 256 k-points): 58 s on 4 vCPUs (Intel Xeon).", "Our DFT code, r²SCAN DFPT permittivity and Born charges with their ground state (5 atoms, 256 k-points, 256-point k-mesh for the field's response in a reduced basis): 1.7 min on 4 vCPUs (Intel Xeon).", "Together these used 11 vCPU-minutes."]}}